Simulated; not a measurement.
{"formula": "YSc2O4", "space_group": "Cmcm", "property": "electric field gradients and quadrupole couplings", "method": {"name": "r²SCAN", "program": "dft", "known_error": "In our tests on 74 crystals, 83 quadrupole couplings of various elements lay typically 10% from the measured ones, and within 25% four times in five, though small ones can be far off."}, "notes": ["The gradients are for atoms at rest. Vzz is the tensor's principal value of largest size. A coupling is the size of eQVzz/h, for the isotope's tabulated quadrupole moment Q (Stone, IAEA, INDC(NDS)-0833, 2021). A site's number counts its element's sites in the structure's order."], "caution": "Some of these results are doubtful; see the notes after them.", "values": {"sites": {"Y": {"Vzz_1e21_V_per_m2": 10.2, "asymmetry": 0.96}, "Sc": {"Vzz_1e21_V_per_m2": -1.47, "asymmetry": 0.34, "Vzz_axis": "towards a neighbouring O", "isotope": "45Sc", "quadrupole_coupling_size_MHz": 7.82, "highest_NQR_line_MHz": 1.66}, "O1": {"Vzz_1e21_V_per_m2": 1.07, "asymmetry": 0.25, "isotope": "17O", "quadrupole_coupling_size_MHz": 0.664, "highest_NQR_line_MHz": 0.197}, "O2": {"Vzz_1e21_V_per_m2": 0.81, "asymmetry": 0.02, "isotope": "17O", "quadrupole_coupling_size_MHz": 0.502, "highest_NQR_line_MHz": 0.151}, "O3": {"Vzz_1e21_V_per_m2": -2.16, "asymmetry": 0.21, "isotope": "17O", "quadrupole_coupling_size_MHz": 1.33, "highest_NQR_line_MHz": 0.397}}}, "structure": {"cell": {"a": 3.12, "b": 10.33, "c": 10.291}, "sites": [["Y", "4c", 0, 0.1207, 0.25], ["Sc", "8f", 0, 0.3713, 0.0688], ["O", "4a", 0, 0, 0], ["O", "4c", 0, 0.4611, 0.25], ["O", "8f", 0, 0.2737, 0.6149]], "relaxed_in": "r²SCAN", "starting_structure": "a calculated one from the Alexandria database"}, "ground_state": {"method": "r²SCAN", "program": "dft", "energy_above_hull_meV_per_atom": 32, "magnetic_order": "none"}, "notes_on_the_results": {"notes": ["At Y, O1, O2 and O3, a coarser mesh of k-points may change the gradient by up to a quarter, or by 0.04 × 10²¹ V/m² where it is small.", "Where the asymmetry is near 1, Vzz's sign and axis say little."]}, "run_times": {"this_property": ["r²SCAN single point with electric field gradients, 2 runs (14 atoms): 6 s (576 k-points) and 13 s (1,176 k-points) on 16 vCPUs (AMD EPYC)."]}}